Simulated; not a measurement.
{"material": "amorphous La₀.₆Al₀.₄O₁.₀₉N₀.₂₇ on GaN", "family": "amorphous insulators on GaN and silicon carbide", "design": {"channel": "GaN", "host": "La", "guest": "Al", "share": 0.4, "nitrogen": 0.2}, "what": "one periodic stack of amorphous La₀.₆Al₀.₄O₁.₀₉N₀.₂₇ and GaN(0001), with two interfaces", "formula": "Al18Ga120La28H18N134O57", "method": "Quenched from the melt with the learned potential PET-MAD, and partly relaxed in r²SCAN with the channel's inner planes held. The barriers use this stack's line-up, HSE06 edges for the channel, and dielectric-dependent PBE0 edges for the vibrating glass. The channel is two mirrored halves, whose backs are capped with hydrogen and face each other across a gap.", "check_against_measurements": {"summary": "Barriers for holes were compared with 18 photoemission values from three groups, mostly of simple oxides on GaN. A change of insulator within one group's values was 0.63 eV off, against 1.03 eV for predicting no change, but among the metal oxides alone it was hardly better than predicting no change. Barriers for electrons failed the same check (1.6 eV off, no better than no change), and oxynitrides, the interface's own dipole and the other properties are unchecked.", "properties": {"barrier for holes": {"bar": "missed, with an error in a change of 0.63 eV, where 0.5 was allowed and predicting no change gives 1.03", "least_change_taken_as_resolved": "0.65 eV"}}, "failed": {"barrier for electrons": "an error in a change of 1.63 eV, against a bar of 0.50 and 1.60 for predicting no change"}}, "known_limit": "Against 12 measured cases on GaN and SiC, ten of this method's conduction edges were within about 0.8 eV, as often high as low. MgO's was about 3 eV too low, and that of an oxide of Al and Ti 1.5 eV too high. So a change in the barrier for electrons between insulators was no better than predicting none.", "caveats": ["By our own rule, a cell is partly crystallised if its cations' strongest Bragg peak is over half a perfect crystal's. Glassy ones have 0.15 to 0.4 of it, and some lie between.", "The hybrid's gaps of these glasses can miss those of real films by about 2 eV either way. Silica's is 9.9 eV against a measured 8.9 (Afanas'ev and Stesmans, 2000), and MgO's barriers on GaN are 2.3 eV for holes and 0.1 for electrons, against a measured 1.2 and 2.8 (Supardan and colleagues, 2019)."], "against_photoemission": "This very pair wasn't compared. In the check's La₂O₃ on GaN, the barrier for holes is 0.97 eV below one group's measured value. Nitrogen moves the valence edge, and this design may miss by another amount.", "quench_ps": 13.8, "partly_crystallised": false, "strongest_bragg_peak_of_the_cations": 0.22, "barriers_ev": {"electrons": 2.014, "holes": -0.738}, "r2scan_gap_at_one_k_point_ev": 1.072, "largest_force_left_ev_angstrom": 0.113, "structure_from_learned_potential": {"lattice_angstrom": [[9.567, 5.524, 0.0], [-9.567, 5.524, 0.0], [0.0, 0.0, 47.664]], "sites_fractional": [["Ga", 0.0029, 0.495, 0.5909], ["Ga", 0.177, 0.8372, 0.5879], ["Ga", 0.002, 0.999, 0.5827], ["Ga", 0.1628, 0.3271, 0.5844], ["Ga", 0.3344, 0.6659, 0.5812], ["Ga", 0.3456, 0.1694, 0.5903], ["Ga", 0.503, 0.5035, 0.5896], ["Ga", 0.6707, 0.8337, 0.5878], ["Ga", 0.506, 0.0027, 0.5884], ["Ga", 0.6754, 0.3373, 0.5923], ["Ga", 0.8293, 0.6632, 0.5879], ["Ga", 0.8296, 0.1612, 0.5892], ["N", 0.1667, 0.6652, 0.575], ["N", 0.3396, 0.0028, 0.5746], ["N", 0.1735, 0.1656, 0.5761], ["N", 0.3293, 0.495, 0.5748], ["N", 0.5017, 0.8331, 0.5746], ["N", 0.5066, 0.3382, 0.5766], ["N", 0.6658, 0.6669, 0.5741], ["N", 0.8375, 0.0002, 0.5739], ["N", 0.6688, 0.1687, 0.5751], ["N", 0.841, 0.5017, 0.5757], ["N", 0.0049, 0.8328, 0.5759], ["N", 0.9981, 0.3278, 0.5756], ["Ga", 0.1643, 0.6658, 0.5334], ["Ga", 0.3347, 0.0009, 0.534], ["Ga", 0.1692, 0.1667, 0.5331], ["Ga", 0.3343, 0.4988, 0.5327], ["Ga", 0.5018, 0.8355, 0.5331], ["Ga", 0.5023, 0.3342, 0.5352], ["Ga", 0.6665, 0.6665, 0.5337], ["Ga", 0.8327, 0.0005, 0.533], ["Ga", 0.6667, 0.1681, 0.5344], ["Ga", 0.8334, 0.499, 0.5348], ["Ga", 0.0001, 0.8314, 0.5335], ["Ga", 0.9982, 0.3329, 0.5338], ["N", 0.0, 0.5, 0.5207], ["N", 0.1667, 0.8333, 0.5207], ["N", 0.0, 0.0, 0.5207], ["N", 0.1667, 0.3333, 0.5207], ["N", 0.3333, 0.6667, 0.5207], ["N", 0.3333, 0.1667, 0.5207], ["N", 0.5, 0.5, 0.5207], ["N", 0.6667, 0.8333, 0.5207], ["N", 0.5, 0.0, 0.5207], ["N", 0.6667, 0.3333, 0.5207], ["N", 0.8333, 0.6667, 0.5207], ["N", 0.8333, 0.1667, 0.5207], ["Ga", 0.0, 0.5, 0.4797], ["Ga", 0.1667, 0.8333, 0.4797], ["Ga", 0.0, 0.0, 0.4797], ["Ga", 0.1667, 0.3333, 0.4797], ["Ga", 0.3333, 0.6667, 0.4797], ["Ga", 0.3333, 0.1667, 0.4797], ["Ga", 0.5, 0.5, 0.4797], ["Ga", 0.6667, 0.8333, 0.4797], ["Ga", 0.5, 0.0, 0.4797], ["Ga", 0.6667, 0.3333, 0.4797], ["Ga", 0.8333, 0.6667, 0.4797], ["Ga", 0.8333, 0.1667, 0.4797], ["N", 0.1667, 0.6667, 0.4662], ["N", 0.3333, 1.0, 0.4662], ["N", 0.1667, 0.1667, 0.4662], ["N", 0.3333, 0.5, 0.4662], ["N", 0.5, 0.8333, 0.4662], ["N", 0.5, 0.3333, 0.4662], ["N", 0.6667, 0.6667, 0.4662], ["N", 0.8333, 1.0, 0.4662], ["N", 0.6667, 0.1667, 0.4662], ["N", 0.8333, 0.5, 0.4662], ["N", 0.0, 0.8333, 0.4662], ["N", 1.0, 0.3333, 0.4662], ["Ga", 0.1667, 0.6667, 0.4252], ["Ga", 0.3333, 1.0, 0.4252], ["Ga", 0.1667, 0.1667, 0.4252], ["Ga", 0.3333, 0.5, 0.4252], ["Ga", 0.5, 0.8333, 0.4252], ["Ga", 0.5, 0.3333, 0.4252], ["Ga", 0.6667, 0.6667, 0.4252], ["Ga", 0.8333, 1.0, 0.4252], ["Ga", 0.6667, 0.1667, 0.4252], ["Ga", 0.8333, 0.5, 0.4252], ["Ga", 0.0, 0.8333, 0.4252], ["Ga", 1.0, 0.3333, 0.4252], ["N", 0.0, 0.5, 0.4118], ["N", 0.1667, 0.8333, 0.4118], ["N", 0.0, 0.0, 0.4118], ["N", 0.1667, 0.3333, 0.4118], ["N", 0.3333, 0.6667, 0.4118], ["N", 0.3333, 0.1667, 0.4118], ["N", 0.5, 0.5, 0.4118], ["N", 0.6667, 0.8333, 0.4118], ["N", 0.5, 0.0, 0.4118], ["N", 0.6667, 0.3333, 0.4118], ["N", 0.8333, 0.6667, 0.4118], ["N", 0.8333, 0.1667, 0.4118], ["Ga", 0.0, 0.5, 0.3707], ["Ga", 0.1667, 0.8333, 0.3707], ["Ga", 0.0, 0.0, 0.3707], ["Ga", 0.1667, 0.3333, 0.3707], ["Ga", 0.3333, 0.6667, 0.3707], ["Ga", 0.3333, 0.1667, 0.3707], ["Ga", 0.5, 0.5, 0.3707], ["Ga", 0.6667, 0.8333, 0.3707], ["Ga", 0.5, 0.0, 0.3707], ["Ga", 0.6667, 0.3333, 0.3707], ["Ga", 0.8333, 0.6667, 0.3707], ["Ga", 0.8333, 0.1667, 0.3707], ["N", 0.1667, 0.6667, 0.3573], ["N", 0.3333, 1.0, 0.3573], ["N", 0.1667, 0.1667, 0.3573], ["N", 0.3333, 0.5, 0.3573], ["N", 0.5, 0.8333, 0.3573], ["N", 0.5, 0.3333, 0.3573], ["N", 0.6667, 0.6667, 0.3573], ["N", 0.8333, 1.0, 0.3573], ["N", 0.6667, 0.1667, 0.3573], ["N", 0.8333, 0.5, 0.3573], ["N", 0.0, 0.8333, 0.3573], ["N", 1.0, 0.3333, 0.3573], ["H", 0.3333, 1.0, 0.3359], ["H", 0.1667, 0.1667, 0.3359], ["H", 0.3333, 0.5, 0.3359], ["H", 0.5, 0.8333, 0.3359], ["H", 0.6667, 0.6667, 0.3359], ["H", 0.6667, 0.1667, 0.3359], ["H", 0.8333, 0.5, 0.3359], ["H", 0.0, 0.8333, 0.3359], ["H", 1.0, 0.3333, 0.3359], ["Ga", 0.9929, 0.4987, 0.9978], ["Ga", 0.1627, 0.8295, 0.0005], ["Ga", 0.9978, 0.0018, 0.9971], ["Ga", 0.1647, 0.3286, 0.9964], ["Ga", 0.3275, 0.6561, 0.0033], ["Ga", 0.3279, 0.1616, 0.9971], ["Ga", 0.4984, 0.4957, 0.0008], ["Ga", 0.6581, 0.8243, 0.9977], ["Ga", 0.4934, 0.9941, 0.0031], ["Ga", 0.6617, 0.3285, 0.0033], ["Ga", 0.8306, 0.6668, 0.0007], ["Ga", 0.8346, 0.1651, 0.0097], ["N", 0.1591, 0.6604, 0.0136], ["N", 0.3292, 0.9982, 0.0136], ["N", 0.1636, 0.1635, 0.0124], ["N", 0.3282, 0.4904, 0.014], ["N", 0.4969, 0.8289, 0.0139], ["N", 0.4937, 0.3265, 0.0141], ["N", 0.6631, 0.6644, 0.0137], ["N", 0.8274, 0.9934, 0.0135], ["N", 0.6631, 0.1595, 0.0151], ["N", 0.8297, 0.4984, 0.0135], ["N", 0.9986, 0.8348, 0.0127], ["N", 0.0009, 0.3354, 0.0125], ["Ga", 0.1654, 0.6663, 0.0546], ["Ga", 0.3319, 0.0006, 0.0547], ["Ga", 0.1666, 0.1663, 0.0533], ["Ga", 0.3327, 0.4978, 0.0546], ["Ga", 0.5006, 0.8326, 0.0549], ["Ga", 0.4977, 0.3321, 0.0546], ["Ga", 0.666, 0.6661, 0.0545], ["Ga", 0.833, 0.9959, 0.0551], ["Ga", 0.6646, 0.1658, 0.0565], ["Ga", 0.8339, 0.5008, 0.0546], ["Ga", 0.0002, 0.8342, 0.054], ["Ga", 0.0042, 0.3372, 0.0549], ["N", 0.0, 0.5, 0.0679], ["N", 0.1667, 0.8333, 0.0679], ["N", 0.0, 0.0, 0.0679], ["N", 0.1667, 0.3333, 0.0679], ["N", 0.3333, 0.6667, 0.0679], ["N", 0.3333, 0.1667, 0.0679], ["N", 0.5, 0.5, 0.0679], ["N", 0.6667, 0.8333, 0.0679], ["N", 0.5, 0.0, 0.0679], ["N", 0.6667, 0.3333, 0.0679], ["N", 0.8333, 0.6667, 0.0679], ["N", 0.8333, 0.1667, 0.0679], ["Ga", 0.0, 0.5, 0.109], ["Ga", 0.1667, 0.8333, 0.109], ["Ga", 0.0, 0.0, 0.109], ["Ga", 0.1667, 0.3333, 0.109], ["Ga", 0.3333, 0.6667, 0.109], ["Ga", 0.3333, 0.1667, 0.109], ["Ga", 0.5, 0.5, 0.109], ["Ga", 0.6667, 0.8333, 0.109], ["Ga", 0.5, 0.0, 0.109], ["Ga", 0.6667, 0.3333, 0.109], ["Ga", 0.8333, 0.6667, 0.109], ["Ga", 0.8333, 0.1667, 0.109], ["N", 0.1667, 0.6667, 0.1224], ["N", 0.3333, 1.0, 0.1224], ["N", 0.1667, 0.1667, 0.1224], ["N", 0.3333, 0.5, 0.1224], ["N", 0.5, 0.8333, 0.1224], ["N", 0.5, 0.3333, 0.1224], ["N", 0.6667, 0.6667, 0.1224], ["N", 0.8333, 1.0, 0.1224], ["N", 0.6667, 0.1667, 0.1224], ["N", 0.8333, 0.5, 0.1224], ["N", 0.0, 0.8333, 0.1224], ["N", 1.0, 0.3333, 0.1224], ["Ga", 0.1667, 0.6667, 0.1635], ["Ga", 0.3333, 1.0, 0.1635], ["Ga", 0.1667, 0.1667, 0.1635], ["Ga", 0.3333, 0.5, 0.1635], ["Ga", 0.5, 0.8333, 0.1635], ["Ga", 0.5, 0.3333, 0.1635], ["Ga", 0.6667, 0.6667, 0.1635], ["Ga", 0.8333, 1.0, 0.1635], ["Ga", 0.6667, 0.1667, 0.1635], ["Ga", 0.8333, 0.5, 0.1635], ["Ga", 0.0, 0.8333, 0.1635], ["Ga", 1.0, 0.3333, 0.1635], ["N", 0.0, 0.5, 0.1769], ["N", 0.1667, 0.8333, 0.1769], ["N", 0.0, 0.0, 0.1769], ["N", 0.1667, 0.3333, 0.1769], ["N", 0.3333, 0.6667, 0.1769], ["N", 0.3333, 0.1667, 0.1769], ["N", 0.5, 0.5, 0.1769], ["N", 0.6667, 0.8333, 0.1769], ["N", 0.5, 0.0, 0.1769], ["N", 0.6667, 0.3333, 0.1769], ["N", 0.8333, 0.6667, 0.1769], ["N", 0.8333, 0.1667, 0.1769], ["Ga", 0.0, 0.5, 0.218], ["Ga", 0.1667, 0.8333, 0.218], ["Ga", 0.0, 0.0, 0.218], ["Ga", 0.1667, 0.3333, 0.218], ["Ga", 0.3333, 0.6667, 0.218], ["Ga", 0.3333, 0.1667, 0.218], ["Ga", 0.5, 0.5, 0.218], ["Ga", 0.6667, 0.8333, 0.218], ["Ga", 0.5, 0.0, 0.218], ["Ga", 0.6667, 0.3333, 0.218], ["Ga", 0.8333, 0.6667, 0.218], ["Ga", 0.8333, 0.1667, 0.218], ["N", 0.1667, 0.6667, 0.2314], ["N", 0.3333, 1.0, 0.2314], ["N", 0.1667, 0.1667, 0.2314], ["N", 0.3333, 0.5, 0.2314], ["N", 0.5, 0.8333, 0.2314], ["N", 0.5, 0.3333, 0.2314], ["N", 0.6667, 0.6667, 0.2314], ["N", 0.8333, 1.0, 0.2314], ["N", 0.6667, 0.1667, 0.2314], ["N", 0.8333, 0.5, 0.2314], ["N", 0.0, 0.8333, 0.2314], ["N", 1.0, 0.3333, 0.2314], ["H", 0.3333, 1.0, 0.2528], ["H", 0.1667, 0.1667, 0.2528], ["H", 0.3333, 0.5, 0.2528], ["H", 0.5, 0.8333, 0.2528], ["H", 0.6667, 0.6667, 0.2528], ["H", 0.6667, 0.1667, 0.2528], ["H", 0.8333, 0.5, 0.2528], ["H", 0.0, 0.8333, 0.2528], ["H", 1.0, 0.3333, 0.2528], ["Al", 0.3412, 0.3334, 0.9476], ["La", 0.2344, 0.4935, 0.737], ["O", 0.4805, 0.9907, 0.9612], ["La", 0.3276, 0.3724, 0.6595], ["N", 0.3765, 0.9972, 0.6787], ["N", 0.4728, 0.7897, 0.7852], ["O", 0.1787, 0.2622, 0.7509], ["N", 0.9715, 0.0026, 0.9577], ["La", 0.6627, 0.689, 0.6568], ["La", 0.4158, 0.248, 0.8856], ["O", 0.9311, 0.982, 0.7474], ["O", 0.7205, 0.1101, 0.6749], ["O", 0.9556, 0.3609, 0.8501], ["O", 0.8145, 0.6721, 0.6255], ["O", 0.4306, 0.016, 0.7656], ["O", 0.0115, 0.462, 0.7453], ["Al", 0.0495, 0.1654, 0.936], ["O", 0.6748, 0.86, 0.6248], ["O", 0.8182, 0.0689, 0.8318], ["N", 0.9065, 0.5913, 0.8363], ["Al", 0.826, 0.8273, 0.9474], ["O", 0.4647, 0.529, 0.8239], ["O", 0.0027, 0.9129, 0.8415], ["La", 0.7643, 0.4753, 0.933], ["La", 0.7481, 0.212, 0.8814], ["O", 0.1781, 0.5676, 0.8029], ["O", 0.2057, 0.0516, 0.7906], ["O", 0.6559, 0.2892, 0.966], ["O", 0.9676, 0.4913, 0.9589], ["N", 0.5904, 0.2175, 0.9139], ["La", 0.2491, 0.9895, 0.8362], ["O", 0.5551, 0.4527, 0.6785], ["La", 0.4853, 0.6426, 0.9266], ["O", 0.3599, 0.1552, 0.6282], ["La", 0.3497, 0.3056, 0.7875], ["Al", 0.326, 0.0878, 0.7045], ["O", 0.4506, 0.5169, 0.7553], ["N", 0.3414, 0.168, 0.9562], ["O", 0.8537, 0.5839, 0.741], ["N", 0.0455, 0.6456, 0.6938], ["O", 0.7815, 0.3596, 0.7055], ["Al", 0.6509, 0.9861, 0.6452], ["O", 0.0825, 0.264, 0.8129], ["O", 0.9015, 0.4688, 0.8975], ["N", 0.6625, 0.825, 0.9575], ["O", 0.8035, 0.276, 0.7983], ["La", 0.5944, 0.0191, 0.8114], ["N", 0.3572, 0.8534, 0.8314], ["Al", 0.8755, 0.737, 0.8313], ["O", 0.7059, 0.3513, 0.6294], ["La", 0.7509, 0.9645, 0.7101], ["O", 0.3312, 0.6633, 0.965], ["O", 0.4898, 0.2284, 0.7182], ["O", 0.0376, 0.4926, 0.6283], ["La", 0.9672, 0.5711, 0.7846], ["La", 0.8696, 0.9565, 0.8749], ["O", 0.7256, 0.7391, 0.846], ["O", 0.853, 0.7609, 0.7951], ["La", 0.7186, 0.0516, 0.9427], ["La", 0.1052, 0.4843, 0.9254], ["La", 0.4183, 0.859, 0.8771], ["O", 0.8324, 0.6814, 0.9619], ["O", 0.5044, 0.9968, 0.6278], ["La", 0.645, 0.3682, 0.8273], ["La", 0.3299, 0.7589, 0.6832], ["O", 0.1892, 0.8284, 0.9617], ["N", 0.1732, 0.3254, 0.9565], ["N", 0.9893, 0.1259, 0.6974], ["O", 0.2472, 0.1642, 0.6838], ["O", 0.5945, 0.4667, 0.8703], ["O", 0.096, 0.1062, 0.9047], ["O", 0.2678, 0.5034, 0.6892], ["O", 0.4756, 0.53, 0.6259], ["Al", 0.3484, 0.9998, 0.6415], ["O", 0.4647, 0.6526, 0.8758], ["Al", 0.3346, 0.8148, 0.9524], ["La", 0.9497, 0.2816, 0.6616], ["O", 0.8597, 0.8102, 0.9115], ["Al", 0.0725, 0.0753, 0.6693], ["Al", 0.5017, 0.1651, 0.9476], ["O", 0.9302, 0.2188, 0.9224], ["La", 0.6083, 0.4912, 0.7252], ["N", 0.5735, 0.1462, 0.8484], ["Al", 0.9827, 0.529, 0.8629], ["Al", 0.9326, 0.5085, 0.7183], ["La", 0.6567, 0.2357, 0.7506], ["Al", 0.2988, 0.749, 0.7994], ["O", 0.4925, 0.4831, 0.9621], ["O", 0.1823, 0.792, 0.7789], ["O", 0.9958, 0.8909, 0.6677], ["La", 0.6003, 0.6737, 0.7876], ["O", 0.6537, 0.0154, 0.7484], ["La", 0.2308, 0.4821, 0.8409], ["N", 0.1882, 0.0063, 0.7317], ["O", 0.0959, 0.2007, 0.6415], ["La", 0.1237, 0.9276, 0.9231], ["La", 0.9979, 0.6721, 0.6482], ["Al", 0.2489, 0.9642, 0.7641], ["La", 0.9791, 0.02, 0.7934], ["O", 0.3305, 0.7544, 0.9189], ["O", 0.3663, 0.2347, 0.8362], ["Al", 0.4758, 0.8856, 0.7537], ["O", 0.2774, 0.9797, 0.8866], ["N", 0.5874, 0.3696, 0.7799], ["La", 0.6035, 0.2514, 0.6702], ["O", 0.3785, 0.7631, 0.7282], ["O", 0.6733, 0.9721, 0.898], ["O", 0.1592, 0.593, 0.8736], ["O", 0.2085, 0.8452, 0.6263], ["O", 0.7271, 0.7282, 0.7076], ["Al", 0.9189, 0.2506, 0.8206], ["La", 0.9711, 0.8042, 0.7157], ["Al", 0.0882, 0.1158, 0.7291], ["O", 0.57, 0.8402, 0.6721], ["O", 0.3722, 0.4007, 0.9131], ["O", 0.8058, 0.1348, 0.6264], ["Al", 0.563, 0.5958, 0.8565]]}, "structure_after_r2scan": {"lattice_angstrom": [[9.567, 5.524, 0.0], [-9.567, 5.524, 0.0], [0.0, 0.0, 47.664]], "sites_fractional": [["Ga", 0.004, 0.4955, 0.5907], ["Ga", 0.1794, 0.8392, 0.5874], ["Ga", 0.0019, 0.9974, 0.5827], ["Ga", 0.1549, 0.3138, 0.5943], ["Ga", 0.3332, 0.6604, 0.5829], ["Ga", 0.3457, 0.1714, 0.5894], ["Ga", 0.4996, 0.5047, 0.5902], ["Ga", 0.6691, 0.8341, 0.5874], ["Ga", 0.5049, 0.0014, 0.5881], ["Ga", 0.6767, 0.3372, 0.592], ["Ga", 0.8279, 0.6622, 0.5877], ["Ga", 0.8313, 0.1626, 0.5893], ["N", 0.1685, 0.6663, 0.575], ["N", 0.3411, 0.0043, 0.5739], ["N", 0.1723, 0.1641, 0.576], ["N", 0.322, 0.4867, 0.5762], ["N", 0.4987, 0.8307, 0.5745], ["N", 0.5091, 0.3417, 0.5766], ["N", 0.6649, 0.6671, 0.5741], ["N", 0.8376, 0.0001, 0.5738], ["N", 0.6687, 0.1676, 0.575], ["N", 0.8414, 0.5019, 0.5754], ["N", 0.0046, 0.8309, 0.5756], ["N", 0.0014, 0.3278, 0.5766], ["Ga", 0.1651, 0.6658, 0.5339], ["Ga", 0.335, 0.0014, 0.5338], ["Ga", 0.1694, 0.1688, 0.5344], ["Ga", 0.3315, 0.4958, 0.5346], ["Ga", 0.5005, 0.8344, 0.5335], ["Ga", 0.5029, 0.3353, 0.5355], ["Ga", 0.6659, 0.6662, 0.534], ["Ga", 0.8329, 0.0008, 0.5333], ["Ga", 0.6671, 0.168, 0.5347], ["Ga", 0.834, 0.4991, 0.5349], ["Ga", 0.0001, 0.8315, 0.5338], ["Ga", 0.0008, 0.3327, 0.5355], ["N", 0.0, 0.5, 0.5207], ["N", 0.1667, 0.8333, 0.5207], ["N", 0.0, 0.0, 0.5207], ["N", 0.1667, 0.3333, 0.5207], ["N", 0.3333, 0.6667, 0.5207], ["N", 0.3333, 0.1667, 0.5207], ["N", 0.5, 0.5, 0.5207], ["N", 0.6667, 0.8333, 0.5207], ["N", 0.5, 0.0, 0.5207], ["N", 0.6667, 0.3333, 0.5207], ["N", 0.8333, 0.6667, 0.5207], ["N", 0.8333, 0.1667, 0.5207], ["Ga", 0.0, 0.5, 0.4797], ["Ga", 0.1667, 0.8333, 0.4797], ["Ga", 0.0, 0.0, 0.4797], ["Ga", 0.1667, 0.3333, 0.4797], ["Ga", 0.3333, 0.6667, 0.4797], ["Ga", 0.3333, 0.1667, 0.4797], ["Ga", 0.5, 0.5, 0.4797], ["Ga", 0.6667, 0.8333, 0.4797], ["Ga", 0.5, 0.0, 0.4797], ["Ga", 0.6667, 0.3333, 0.4797], ["Ga", 0.8333, 0.6667, 0.4797], ["Ga", 0.8333, 0.1667, 0.4797], ["N", 0.1667, 0.6667, 0.4662], ["N", 0.3333, 1.0, 0.4662], ["N", 0.1667, 0.1667, 0.4662], ["N", 0.3333, 0.5, 0.4662], ["N", 0.5, 0.8333, 0.4662], ["N", 0.5, 0.3333, 0.4662], ["N", 0.6667, 0.6667, 0.4662], ["N", 0.8333, 1.0, 0.4662], ["N", 0.6667, 0.1667, 0.4662], ["N", 0.8333, 0.5, 0.4662], ["N", 0.0, 0.8333, 0.4662], ["N", 1.0, 0.3333, 0.4662], ["Ga", 0.1667, 0.6667, 0.4252], ["Ga", 0.3333, 1.0, 0.4252], ["Ga", 0.1667, 0.1667, 0.4252], ["Ga", 0.3333, 0.5, 0.4252], ["Ga", 0.5, 0.8333, 0.4252], ["Ga", 0.5, 0.3333, 0.4252], ["Ga", 0.6667, 0.6667, 0.4252], ["Ga", 0.8333, 1.0, 0.4252], ["Ga", 0.6667, 0.1667, 0.4252], ["Ga", 0.8333, 0.5, 0.4252], ["Ga", 0.0, 0.8333, 0.4252], ["Ga", 1.0, 0.3333, 0.4252], ["N", 0.0, 0.5, 0.4118], ["N", 0.1667, 0.8333, 0.4118], ["N", 0.0, 0.0, 0.4118], ["N", 0.1667, 0.3333, 0.4118], ["N", 0.3333, 0.6667, 0.4118], ["N", 0.3333, 0.1667, 0.4118], ["N", 0.5, 0.5, 0.4118], ["N", 0.6667, 0.8333, 0.4118], ["N", 0.5, 0.0, 0.4118], ["N", 0.6667, 0.3333, 0.4118], ["N", 0.8333, 0.6667, 0.4118], ["N", 0.8333, 0.1667, 0.4118], ["Ga", 0.0, 0.5, 0.3707], ["Ga", 0.1667, 0.8333, 0.3707], ["Ga", 0.0, 0.0, 0.3707], ["Ga", 0.1667, 0.3333, 0.3707], ["Ga", 0.3333, 0.6667, 0.3707], ["Ga", 0.3333, 0.1667, 0.3707], ["Ga", 0.5, 0.5, 0.3707], ["Ga", 0.6667, 0.8333, 0.3707], ["Ga", 0.5, 0.0, 0.3707], ["Ga", 0.6667, 0.3333, 0.3707], ["Ga", 0.8333, 0.6667, 0.3707], ["Ga", 0.8333, 0.1667, 0.3707], ["N", 0.1667, 0.6667, 0.3573], ["N", 0.3333, 1.0, 0.3573], ["N", 0.1667, 0.1667, 0.3573], ["N", 0.3333, 0.5, 0.3573], ["N", 0.5, 0.8333, 0.3573], ["N", 0.5, 0.3333, 0.3573], ["N", 0.6667, 0.6667, 0.3573], ["N", 0.8333, 1.0, 0.3573], ["N", 0.6667, 0.1667, 0.3573], ["N", 0.8333, 0.5, 0.3573], ["N", 0.0, 0.8333, 0.3573], ["N", 1.0, 0.3333, 0.3573], ["H", 0.3333, 1.0, 0.3359], ["H", 0.1667, 0.1667, 0.3359], ["H", 0.3333, 0.5, 0.3359], ["H", 0.5, 0.8333, 0.3359], ["H", 0.6667, 0.6667, 0.3359], ["H", 0.6667, 0.1667, 0.3359], ["H", 0.8333, 0.5, 0.3359], ["H", 0.0, 0.8333, 0.3359], ["H", 1.0, 0.3333, 0.3359], ["Ga", 0.9935, 0.5026, 0.9973], ["Ga", 0.1624, 0.8334, 0.0001], ["Ga", 0.999, 0.0069, 0.9968], ["Ga", 0.1655, 0.3332, 0.9962], ["Ga", 0.3286, 0.6609, 0.0025], ["Ga", 0.3283, 0.1662, 0.9966], ["Ga", 0.5, 0.5002, 0.0004], ["Ga", 0.6586, 0.8291, 0.9973], ["Ga", 0.4935, 0.9982, 0.0022], ["Ga", 0.6628, 0.3322, 0.003], ["Ga", 0.8312, 0.6717, 0.0002], ["Ga", 0.8343, 0.1676, 0.0096], ["N", 0.1599, 0.6642, 0.0134], ["N", 0.3298, 0.002, 0.0135], ["N", 0.1645, 0.1678, 0.0124], ["N", 0.3299, 0.4956, 0.0137], ["N", 0.4971, 0.8335, 0.0138], ["N", 0.495, 0.3307, 0.014], ["N", 0.6637, 0.6685, 0.0137], ["N", 0.8284, 0.9967, 0.0137], ["N", 0.663, 0.1623, 0.015], ["N", 0.8304, 0.5027, 0.0133], ["N", 0.9992, 0.8388, 0.0128], ["N", 0.0005, 0.3385, 0.0125], ["Ga", 0.1654, 0.6666, 0.0542], ["Ga", 0.332, 0.0011, 0.0543], ["Ga", 0.1668, 0.1668, 0.0531], ["Ga", 0.3329, 0.4985, 0.0542], ["Ga", 0.5006, 0.8333, 0.0545], ["Ga", 0.4976, 0.3326, 0.0543], ["Ga", 0.666, 0.6666, 0.0542], ["Ga", 0.833, 0.9961, 0.0548], ["Ga", 0.6642, 0.1658, 0.0562], ["Ga", 0.8341, 0.5016, 0.0542], ["Ga", 0.0002, 0.8347, 0.0537], ["Ga", 0.0044, 0.3378, 0.0546], ["N", 0.0, 0.5, 0.0679], ["N", 0.1667, 0.8333, 0.0679], ["N", 0.0, 0.0, 0.0679], ["N", 0.1667, 0.3333, 0.0679], ["N", 0.3333, 0.6667, 0.0679], ["N", 0.3333, 0.1667, 0.0679], ["N", 0.5, 0.5, 0.0679], ["N", 0.6667, 0.8333, 0.0679], ["N", 0.5, 0.0, 0.0679], ["N", 0.6667, 0.3333, 0.0679], ["N", 0.8333, 0.6667, 0.0679], ["N", 0.8333, 0.1667, 0.0679], ["Ga", 0.0, 0.5, 0.109], ["Ga", 0.1667, 0.8333, 0.109], ["Ga", 0.0, 0.0, 0.109], ["Ga", 0.1667, 0.3333, 0.109], ["Ga", 0.3333, 0.6667, 0.109], ["Ga", 0.3333, 0.1667, 0.109], ["Ga", 0.5, 0.5, 0.109], ["Ga", 0.6667, 0.8333, 0.109], ["Ga", 0.5, 0.0, 0.109], ["Ga", 0.6667, 0.3333, 0.109], ["Ga", 0.8333, 0.6667, 0.109], ["Ga", 0.8333, 0.1667, 0.109], ["N", 0.1667, 0.6667, 0.1224], ["N", 0.3333, 1.0, 0.1224], ["N", 0.1667, 0.1667, 0.1224], ["N", 0.3333, 0.5, 0.1224], ["N", 0.5, 0.8333, 0.1224], ["N", 0.5, 0.3333, 0.1224], ["N", 0.6667, 0.6667, 0.1224], ["N", 0.8333, 1.0, 0.1224], ["N", 0.6667, 0.1667, 0.1224], ["N", 0.8333, 0.5, 0.1224], ["N", 0.0, 0.8333, 0.1224], ["N", 1.0, 0.3333, 0.1224], ["Ga", 0.1667, 0.6667, 0.1635], ["Ga", 0.3333, 1.0, 0.1635], ["Ga", 0.1667, 0.1667, 0.1635], ["Ga", 0.3333, 0.5, 0.1635], ["Ga", 0.5, 0.8333, 0.1635], ["Ga", 0.5, 0.3333, 0.1635], ["Ga", 0.6667, 0.6667, 0.1635], ["Ga", 0.8333, 1.0, 0.1635], ["Ga", 0.6667, 0.1667, 0.1635], ["Ga", 0.8333, 0.5, 0.1635], ["Ga", 0.0, 0.8333, 0.1635], ["Ga", 1.0, 0.3333, 0.1635], ["N", 0.0, 0.5, 0.1769], ["N", 0.1667, 0.8333, 0.1769], ["N", 0.0, 0.0, 0.1769], ["N", 0.1667, 0.3333, 0.1769], ["N", 0.3333, 0.6667, 0.1769], ["N", 0.3333, 0.1667, 0.1769], ["N", 0.5, 0.5, 0.1769], ["N", 0.6667, 0.8333, 0.1769], ["N", 0.5, 0.0, 0.1769], ["N", 0.6667, 0.3333, 0.1769], ["N", 0.8333, 0.6667, 0.1769], ["N", 0.8333, 0.1667, 0.1769], ["Ga", 0.0, 0.5, 0.218], ["Ga", 0.1667, 0.8333, 0.218], ["Ga", 0.0, 0.0, 0.218], ["Ga", 0.1667, 0.3333, 0.218], ["Ga", 0.3333, 0.6667, 0.218], ["Ga", 0.3333, 0.1667, 0.218], ["Ga", 0.5, 0.5, 0.218], ["Ga", 0.6667, 0.8333, 0.218], ["Ga", 0.5, 0.0, 0.218], ["Ga", 0.6667, 0.3333, 0.218], ["Ga", 0.8333, 0.6667, 0.218], ["Ga", 0.8333, 0.1667, 0.218], ["N", 0.1667, 0.6667, 0.2314], ["N", 0.3333, 1.0, 0.2314], ["N", 0.1667, 0.1667, 0.2314], ["N", 0.3333, 0.5, 0.2314], ["N", 0.5, 0.8333, 0.2314], ["N", 0.5, 0.3333, 0.2314], ["N", 0.6667, 0.6667, 0.2314], ["N", 0.8333, 1.0, 0.2314], ["N", 0.6667, 0.1667, 0.2314], ["N", 0.8333, 0.5, 0.2314], ["N", 0.0, 0.8333, 0.2314], ["N", 1.0, 0.3333, 0.2314], ["H", 0.3333, 1.0, 0.2528], ["H", 0.1667, 0.1667, 0.2528], ["H", 0.3333, 0.5, 0.2528], ["H", 0.5, 0.8333, 0.2528], ["H", 0.6667, 0.6667, 0.2528], ["H", 0.6667, 0.1667, 0.2528], ["H", 0.8333, 0.5, 0.2528], ["H", 0.0, 0.8333, 0.2528], ["H", 1.0, 0.3333, 0.2528], ["Al", 0.3429, 0.3443, 0.9472], ["La", 0.2387, 0.5291, 0.7408], ["O", 0.4778, 0.9981, 0.9605], ["La", 0.3331, 0.4114, 0.6625], ["N", 0.3815, 0.0184, 0.6782], ["N", 0.4757, 0.8205, 0.7844], ["O", 0.1858, 0.2937, 0.7486], ["N", 0.973, 0.0119, 0.9577], ["La", 0.6745, 0.7122, 0.6564], ["La", 0.4172, 0.2637, 0.8839], ["O", 0.9373, 0.0179, 0.7447], ["O", 0.7157, 0.1285, 0.6735], ["O", 0.9454, 0.3808, 0.8488], ["O", 0.815, 0.6757, 0.6251], ["O", 0.4341, 0.0464, 0.7642], ["O", 0.0062, 0.4831, 0.7444], ["Al", 0.0503, 0.1761, 0.9362], ["O", 0.6723, 0.8698, 0.6239], ["O", 0.8109, 0.091, 0.8326], ["N", 0.9142, 0.6189, 0.8352], ["Al", 0.8263, 0.8372, 0.9472], ["O", 0.4632, 0.5515, 0.8237], ["O", 0.0005, 0.9373, 0.8403], ["La", 0.7623, 0.4844, 0.9325], ["La", 0.7437, 0.2264, 0.8802], ["O", 0.1823, 0.5908, 0.7988], ["O", 0.2042, 0.0744, 0.7886], ["O", 0.658, 0.2924, 0.966], ["O", 0.9699, 0.4995, 0.9587], ["N", 0.5909, 0.2407, 0.9136], ["La", 0.2454, 0.011, 0.8346], ["O", 0.5611, 0.4818, 0.6782], ["La", 0.4865, 0.6547, 0.9257], ["O", 0.3713, 0.1665, 0.6268], ["La", 0.3593, 0.3293, 0.7861], ["Al", 0.3317, 0.1144, 0.7028], ["O", 0.4573, 0.548, 0.7565], ["N", 0.3423, 0.178, 0.9561], ["O", 0.851, 0.6024, 0.7376], ["N", 0.0547, 0.6757, 0.6927], ["O", 0.8041, 0.3831, 0.6997], ["Al", 0.6544, 0.0001, 0.6447], ["O", 0.0733, 0.2846, 0.8114], ["O", 0.9062, 0.4909, 0.897], ["N", 0.6636, 0.8356, 0.9575], ["O", 0.7984, 0.2945, 0.7971], ["La", 0.5895, 0.0457, 0.8111], ["N", 0.3503, 0.8722, 0.8304], ["Al", 0.8789, 0.7615, 0.8299], ["O", 0.7209, 0.3559, 0.6286], ["La", 0.757, 0.9918, 0.7089], ["O", 0.3338, 0.6742, 0.9644], ["O", 0.4959, 0.2568, 0.7167], ["O", 0.0456, 0.5077, 0.6281], ["La", 0.966, 0.5999, 0.7827], ["La", 0.8661, 0.971, 0.8743], ["O", 0.7251, 0.7559, 0.8444], ["O", 0.8572, 0.7847, 0.7935], ["La", 0.7193, 0.0631, 0.9418], ["La", 0.1046, 0.4934, 0.9238], ["La", 0.4087, 0.8677, 0.8759], ["O", 0.8326, 0.6913, 0.9617], ["O", 0.5059, 0.0025, 0.6272], ["La", 0.6557, 0.3958, 0.8265], ["La", 0.3376, 0.7819, 0.6834], ["O", 0.1862, 0.8357, 0.9615], ["N", 0.1748, 0.3343, 0.9567], ["N", 0.0039, 0.1584, 0.6926], ["O", 0.259, 0.1891, 0.6791], ["O", 0.5951, 0.4856, 0.8696], ["O", 0.0978, 0.1197, 0.9049], ["O", 0.2784, 0.5371, 0.6926], ["O", 0.476, 0.5488, 0.6258], ["Al", 0.3543, 0.0127, 0.641], ["O", 0.4726, 0.6745, 0.8764], ["Al", 0.3306, 0.8219, 0.9516], ["La", 0.9385, 0.3051, 0.6617], ["O", 0.8545, 0.8222, 0.9111], ["Al", 0.0847, 0.1035, 0.6651], ["Al", 0.5027, 0.1768, 0.9469], ["O", 0.9323, 0.2299, 0.9222], ["La", 0.6101, 0.5233, 0.7255], ["N", 0.5707, 0.1714, 0.8488], ["Al", 0.984, 0.5504, 0.862], ["Al", 0.9386, 0.5336, 0.7159], ["La", 0.6692, 0.2667, 0.7492], ["Al", 0.299, 0.7741, 0.7978], ["O", 0.4967, 0.4909, 0.9619], ["O", 0.1846, 0.8177, 0.7764], ["O", 0.0031, 0.9194, 0.6634], ["La", 0.603, 0.706, 0.7889], ["O", 0.6588, 0.0449, 0.7467], ["La", 0.2253, 0.497, 0.8375], ["N", 0.1928, 0.0373, 0.7294], ["O", 0.1243, 0.2477, 0.6327], ["La", 0.125, 0.941, 0.9221], ["La", 0.0058, 0.6882, 0.647], ["Al", 0.2519, 0.9916, 0.762], ["La", 0.9819, 0.0479, 0.7912], ["O", 0.3181, 0.7593, 0.9181], ["O", 0.3615, 0.2564, 0.8349], ["Al", 0.482, 0.9181, 0.753], ["O", 0.2736, 0.9907, 0.8855], ["N", 0.5956, 0.3936, 0.7794], ["La", 0.6008, 0.2734, 0.6692], ["O", 0.3825, 0.7942, 0.7282], ["O", 0.6701, 0.9879, 0.8976], ["O", 0.1603, 0.6053, 0.8717], ["O", 0.2158, 0.8575, 0.6256], ["O", 0.738, 0.7591, 0.7065], ["Al", 0.9105, 0.2689, 0.8199], ["La", 0.9806, 0.8328, 0.7128], ["Al", 0.0951, 0.1484, 0.7265], ["O", 0.5803, 0.8602, 0.672], ["O", 0.3714, 0.4146, 0.9131], ["O", 0.8157, 0.1397, 0.6267], ["Al", 0.5634, 0.6141, 0.8559]]}, "definitions": "The barrier for holes is the channel's valence edge less the insulator's, and that for electrons is the insulator's conduction edge less the channel's. By our own rule, the glass's valence edge passes over one filled level for every 20 anions, which in oxides usually puts it 0.2 to 0.7 eV under the highest, and with nitrogen can put it further. Its conduction edge passes over up to as many empty levels that are spread over fewer than ten atoms.", "run_times": ["r²SCAN and HSE06 on the channel's crystal (4 atoms): 11 s on 16 vCPUs (Intel Xeon).", "melt, quench and vibrations of the glass with PET-MAD, 6 runs (104 atoms): 927 to 2,038 s each on 4 vCPUs (AMD EPYC, Intel Xeon).", "r²SCAN relaxation of the glass in the DFT code, 6 runs (104 atoms): 175 to 790 s each on 16 vCPUs (AMD EPYC, Intel Xeon).", "levels of the glass in the DFT code, once with HSE06 and twice with dielectric-dependent PBE0, 6 runs (104 atoms): 253 to 510 s each on 16 vCPUs (AMD EPYC, Intel Xeon).", "melt and quench of the insulator on the channel with PET-MAD, 10 runs (285 atoms): 691 to 1,553 s each on 16 vCPUs (AMD EPYC, Intel Xeon).", "r²SCAN relaxation of the stack in the DFT code, 10 runs (375 atoms): 500 to 1,918 s each on 16 vCPUs (AMD EPYC, Intel Xeon)."]}